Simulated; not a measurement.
{"formula": "ScOCl", "space_group": "Pmmn", "property": "point defect", "of": {"defect": "interstitial Cl"}, "method": {"name": "HSE06 supercell at one k-point, with the atoms held where r²SCAN+rVV10 left them after a search in PBEsol, and corrected for its size", "program": "VASP 6.6.1, with our DFT code for the band gap and the permittivities, and pydefect 0.10.1 for the correction"}, "notes": ["Charges from +1 to −1 were calculated, in a supercell of 48 atoms whose images lie 10.5 Å apart. There, at one mean-value k-point, away from Γ, VASP relaxed twelve defect structures with PBEsol, and then, with r²SCAN+rVV10, the best at each charge that the defect held. A relaxation stops, often at its first step in the second functional, once it is predicted to gain under 4 meV more in the first or 8 meV in the second, and that gain is counted. One that runs out of steps may have up to 50 meV left. The size correction (after Kumagai and Oba) uses a static permittivity of 4.5 to 12.5 by axis.", "Each charge's spin was chosen at a k-point that splits degenerate levels, and in PBEsol unless another came close there, so a higher one may be the true one. Only its likeliest places were calculated, so a lower one may have been missed. Only the nearest neighbours are listed, so longer bonds may be left out.", "The remaining notes are on the crystal's structure and ground state.", "The gap in r²SCAN+rVV10 is typically 20 to 30% too narrow, by our tests."], "caution": "Some of these results are doubtful; see the notes after them.", "structure": {"origin_choice": 2, "cell": {"a": 3.46, "b": 3.941, "c": 8.097}, "sites": [["Sc", "2a", 0.25, 0.25, 0.1162], ["O", "2b", 0.25, 0.75, 0.0384], ["Cl", "2b", 0.25, 0.75, 0.6606]], "relaxed_in": "r²SCAN+rVV10", "starting_structure": "a calculated one from the Materials Cloud three-dimensional crystals database, as copied in the data set Massive Atomic Diversity"}, "values": {"host_band_gap_eV": 6.0, "stable_charges": [1, 0, -1], "transition_levels": [{"charges": "+1/0", "above_valence_band_eV": 1.92, "below_conduction_band_eV": 4.07}, {"charges": "0/-1", "above_valence_band_eV": 2.15, "below_conduction_band_eV": 3.85}]}, "ground_state": {"method": "r²SCAN+rVV10", "program": "our DFT code", "energy_above_hull_meV_per_atom": 18, "magnetic_order": "none"}, "notes_on_the_results": {"notes": ["VASP then ran HSE06 on three of the defect's structures and on the perfect cell, with the atoms held. Those are the states that were stable in r²SCAN or might become so, and the hybrid hasn't tested any other charge. The valence-band top is the perfect cell's highest level, moved by r²SCAN's step from its k-point to the true top, and the gap of 6.0 eV is HSE06's by our DFT code.", "As the Fermi level rises through the gap, the defect's charge goes from +1 to 0, then −1. (+1/0) lies 1.92 eV above the valence-band top and 4.07 eV below the conduction-band bottom. (0/−1) lies 2.15 eV above the valence-band top and 3.85 eV below the conduction-band bottom.", "Counting from the valence-band top, the study from r²SCAN+rVV10's energies, in the same gap, has (+1/0) at 1.79 eV; (0/−1) at 2.12 eV.", "At a charge of −1, it has 4 O at 2.80 to 3.30 Å, 5 Sc at 2.85 to 3.34 Å and 4 Cl at 3.03 to 3.44 Å, and 2 Cl atoms have moved 1.0 to 1.1 Å away from it. At a charge of 0, with one unpaired electron and 86% of the atoms' spin on two Cl, it has 2 Cl at 2.54 to 3.05 Å, 2 Sc at 2.71 Å and 2 O at 3.04 Å, and one Cl atom has moved 1.3 Å away from it. At a charge of +1, it has 1 Cl at 2.14 Å, and one Cl atom has moved 1.0 Å away from it.", "At a charge of +1, HSE06 leaves a force of 0.7 eV/Å, net of any in the perfect cell, on an atom, so that state might gain up to some tenths of an eV by relaxing.", "The charge 0 is stable by only 0.11 eV, which is within this method's error, so it may not be stable at all. HSE06 often makes so wide a gap too narrow, by a few tenths of an eV or, in the widest, by over 2 eV, so levels may lie further from one edge or both than is given, and one just inside the true gap may be missed.", "The remaining notes are on the crystal's structure and ground state.", "The crystal lies 18 meV per atom above another structure of this formula, one built by analogy with a form of YOCl, in space group R-3m."], "on_the_method": {"known_error": "This sort of defect wasn't checked systematically, but donors' levels deeper than 0.1 eV were 0.3 eV from measured ones on average, and anion vacancies' 0.5 eV."}}, "run_times": {"this_property": ["Our DFT code, r²SCAN single point, 2 runs (6 atoms): 5 s (80 k-points) and 8 s (336 k-points) on 4 vCPUs (AMD EPYC).", "Our DFT code, r²SCAN single point with band energies, 2 runs (6 atoms, 80 k-points): 5 s (bands at 4 k-points) and 9 s (bands at 127 k-points) on 4 vCPUs (AMD EPYC).", "Our DFT code, HSE06 single point with band energies (6 atoms, 64 k-points, bands at 3 k-points): 24 s on 16 vCPUs (Intel Xeon).", "Our DFT code, r²SCAN single point with band energies (6 atoms, 216 k-points, bands at 4 k-points): 6 s on 4 vCPUs (Intel Xeon).", "Our DFT code, r²SCAN DFPT Γ-point phonons, permittivity and Born charges with their ground state (6 atoms, 80 k-points, further k-points of its own for the field's response): 29 s on 4 vCPUs (Intel Xeon).", "pydefect, finite-size charge corrections, 14 runs: 2 s each on 4 vCPUs, summing to 28 s.", "Its runs, timed or not, include those on the perfect crystal, and the semilocal search for the defect's structures."]}}